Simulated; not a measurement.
{"formula": "V4NiAuC2", "space_group": "P-6m2", "property": "magnetic ground state among collinear orders", "method": {"name": "r²SCAN", "program": "dft", "known_error": "On metals of V to Ni other than oxides and halides in our tests, it told rightly whether a magnet has a net moment or is an antiferromagnet in 82 of 96, made strong magnets' net moments 14% too large on average, and gave moments to 13 of 22 that have no magnetic order. Its competing phases and elements may have used any of our builds. Put on one zero, their energies agreed within 0.13 meV per atom in nine of ten, but about one magnetic run in fifty ended in another state."}, "notes": ["The moments are spins alone, and a site's is that within a sphere whose radius is about 0.4 of its atom's shortest bond.", "The values with spin–orbit coupling rest on a further run, with no atom moved and the spins started along c. All the others leave it out.", "Moments that are too large can reverse the polarisation's sign, as they do in iron.", "In our tests r²SCAN made most magnetic metals' net moments too large, a few by over half. A weak moment can be several times too large, and even a large one may not be real."], "caution": "Some of these results are doubtful; see the notes after them.", "structure": {"cell": {"a": 2.887, "c": 12.833}, "sites": [["V", "2g", 0, 0, 0.3234], ["V", "2h", "1/3", "2/3", 0.1509], ["Ni", "1a", 0, 0, 0], ["Au", "1d", "1/3", "2/3", 0.5], ["C", "2i", "2/3", "1/3", 0.238]], "relaxed_in": "r²SCAN", "starting_structure": "a calculated one from the Open Quantum Materials Database"}, "values": {"magnetic_order": "ferromagnetic", "kind_of_order_is_decided_in_this_method": false, "net_moment_μB_per_formula_unit": 0.21, "magnetisation_T": 0.026, "site_moments_μB": {"Ni": 0.23}, "spin_polarisation_at_fermi_level_percent": -11, "with_spin_orbit": {"sizes_of_spin_moments_μB": {"Ni": 0.21}, "net_spin_moment_μB_per_formula_unit": 0.19}, "without_it_on_the_same_k_points": {"sizes_of_spin_moments_μB": {"Ni": 0.22}, "net_spin_moment_μB_per_formula_unit": 0.19}, "list_of_orders": [{"order": "parallel spins", "energy_meV_per_magnetic_atom": 0}, {"order": "spins opposed in all of the Ni–Ni pairs at 12.83 Å", "energy_meV_per_magnetic_atom": 0.1}, {"order": "no moments", "energy_meV_per_magnetic_atom": 6.7}]}, "ground_state": {"method": "r²SCAN", "program": "dft", "energy_above_hull_meV_per_atom": 83}, "notes_on_the_results": {"notes": ["By their coarse meshes of k-points, the list's energies can be several meV off.", "The polarisation is averaged over about 0.1 eV, and is negative since it favours the minority spin.", "The magnetic order is undecided, since the lowest states are too close to rank with confidence. The values are for one of them. DFT often gives a metal weak moments that the real one lacks, so this one's may not be real.", "This is the lowest state found from ten collinear starts. The list's distances and energies, per Ni, are from rougher runs with fewer k-points, on the structure relaxed from parallel spins. With the full k-points, and relaxed only where that promised a gain, the best other state lies within 0.1 meV per Ni of it."]}}